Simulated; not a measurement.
{"formula": "Nb12PtZn3", "space_group": "Pmmm", "property": "optical response and colour of a metal", "method": {"name": "r²SCAN", "program": "dft", "known_error": "In our tests on 21 metals, its reflectance near 633 nm missed the measured one by 4 percentage points in the median, but by 19 to 28 in copper, TiN and AuAl₂, and in an earlier test by 38 in VN."}, "notes": ["The spectrum is that of independent particles, without local fields or spin–orbit coupling. The free electrons' damping isn't calculated, but taken as 0.1 eV. The transitions between bands are smeared by 0.1 eV, and their lifetimes, which would smooth peaks and dips, are left out.", "A reflectance is a flat surface's at normal incidence, and the colour is that of its mirror reflection in daylight. They and ε are means over polarisations. The film is free-standing and has that mean ε, and the sunlight is AM1.5G. The sphere is far smaller than the wavelength, and a value for a range is a mean over photon energy.", "The lowest plasmon is taken as the first energy at which ε₁ rises through zero with an ε₂ under 2, or under 5 if that zero is sharp. The strongest peak of energy loss can lie far higher. Over 8 eV ε₁ often grazes zero, so the plasmon can be many eV wide, and another zero could have counted. Its energy hasn't been tested against measurement."], "values": {"unscreened_plasma_energy_of_free_electrons_eV": 3.21, "least_unscreened_plasma_energy_over_polarisations_eV": 2.58, "polarisation_of_plasmon_and_onset": "along b", "lowest_plasmon_eV": 18.94, "interband_onset_eV": null, "reflectance_percent": {"450 nm": 62, "550 nm": 62, "633 nm": 64, "650 nm": 64}, "permittivity_at_633_nm": {"ε1": -6.7, "ε2": 29}, "interband_ε2": {"0.5 eV": 162, "0.75 eV": 73, "1 eV": 49, "1.25 eV": 45, "1.5 eV": 41, "2 eV": 28, "3 eV": 18, "5 eV": 10}, "plasmonic_quality_−ε1/ε2_at_633_nm": 0.23, "colour_CIELAB": {"L*": 83, "a*": 1, "b*": 0, "C*": 1}, "sunlight_absorbed_by_an_opaque_piece_percent": 32, "daylight_through_a_10_nm_film_percent": 16, "width_of_hyperbolic_range_eV": 0.0, "absorption_of_a_small_sphere_in_water_um2_per_um3": {"400 to 700 nm": 11, "700 to 1350 nm": 3.4}, "mean_interband_ε2_from_800_to_2500_nm": 65}, "structure": {"cell": {"a": 5.153, "b": 5.145, "c": 10.33}, "sites": [["Nb", "2m", 0, 0.2507, 0], ["Nb", "2n", 0, 0.251, 0.5], ["Nb", "2s", 0.5, 0, 0.1211], ["Nb", "2s", 0.5, 0, 0.3723], ["Nb", "4x", 0.2523, 0.5, 0.2515], ["Pt", "1f", 0.5, 0.5, 0], ["Zn", "1h", 0.5, 0.5, 0.5], ["Zn", "2q", 0, 0, 0.2501]], "relaxed_in": "r²SCAN", "starting_structure": "a calculated one from the Alexandria database"}, "ground_state": {"method": "r²SCAN", "program": "dft", "energy_above_hull_meV_per_atom": 50, "magnetic_order": "none"}, "notes_on_the_results": {"notes": ["The free electrons' plasma energy is 3.21 eV (3.3 along a, 3.7 along b and 2.6 along c). The plasmon is given for light polarised along b, where the crystal conducts best. With the transitions between bands, the lowest plasmon lies at 18.94 eV, where that polarisation's ε₁ rises through zero and ε₂, with the free electrons' part, is 0.76.", "For light polarised along b, the ε₂ of the transitions between bands is already over 1 at 0.3 eV, the lowest energy that is looked at, so no onset is given. A clear window, in which it stays under 1 just above the plasmon, is looked for only where the plasmon lies under 5 eV.", "The absorption of a small sphere of it in water has no strong, clear peak between 0.5 and 5 eV, but rises to 52 μm² per μm³ by 5 eV. The sphere's plasmon needs ε₁ near −3.5 and a small ε₂."]}, "run_times": {"this_property": ["r²SCAN single point with independent-particle optics (16 atoms, 216 k-points, 254 bands, k·p interpolation between the k-points): 5.1 min on 4 vCPUs (Intel Xeon)."]}}